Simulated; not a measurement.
{"formula": "MgFeRu2C", "space_group": "P4/mmm", "property": "altermagnetism and spin splitting", "method": {"name": "r²SCAN", "program": "dft", "known_error": "Its classing of a given order agreed with a second analysis for all 137 antiferromagnets in our tests, so it is as sure as the calculated order and structure."}, "notes": ["The remaining notes are on the crystal's structure and ground state.", "r²SCAN puts the magnetic metals Cr, Fe and Co too low in energy beside many of their compounds, so one that has been made can seem unstable, most of all where that element is among its competing phases.", "r²SCAN can give a metal moments that are too large, or that the real one lacks, and can choose the wrong order."], "values": {"is_altermagnet": false, "largest_spin_moment_within_a_sphere_μB": 2.49}, "structure": {"cell": {"a": 4.068, "c": 3.811}, "sites": [["Mg", "1a", 0, 0, 0], ["Fe", "1c", 0.5, 0.5, 0], ["Ru", "2e", 0, 0.5, 0.5], ["C", "1d", 0.5, 0.5, 0.5]], "relaxed_in": "r²SCAN", "starting_structure": "a calculated one from the Alexandria database"}, "ground_state": {"method": "r²SCAN", "program": "dft", "energy_above_hull_meV_per_atom": 61, "magnetic_order": "antiferromagnetic"}, "notes_on_the_results": {"notes": ["In the calculated order, spins are parallel out to 3.81 Å, and opposed in all of the Fe–Fe pairs at 4.07 Å and in all at 5.57 Å. The real crystal's pattern can be another.", "It isn't an altermagnet, since a translation takes one spin's atoms to the other's, which makes the two spins' bands the same at every k-point. None of the orders that were searched is one."]}}